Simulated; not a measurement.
{"formula": "Al2SiTe", "space_group": "I-42d", "property": "point defect", "of": {"defect": "Te on Si's site"}, "method": {"name": "r²SCAN+rVV10 supercell at one k-point, searched from several starting structures in PBEsol, corrected for its size, and set against HSE06's band edges", "program": "VASP 6.6.1, with our DFT code for the band edges and the permittivity, and pydefect 0.10.1 for the correction"}, "notes": ["Charges from +2 to 0 were calculated, in a supercell of 48 atoms whose images lie 11.1 Å apart. There, at one mean-value k-point, away from Γ, VASP relaxed seven defect structures with PBEsol, and then, with r²SCAN+rVV10, the best at each charge that the defect held. A relaxation stops, often at its first step in the second functional, once it is predicted to gain under 4 meV more in the first or 8 meV in the second, and that gain is counted. One that runs out of steps may have up to 50 meV left. The size correction (after Kumagai and Oba) uses a static permittivity of 11.5 to 12.1 by axis.", "Only the nearest neighbours are listed, so longer bonds may be left out.", "The remaining notes are on the crystal's structure and ground state.", "The gap in r²SCAN+rVV10 is typically 20 to 30% too narrow, by our tests.", "With spin–orbit coupling a gap in r²SCAN+rVV10 is usually too narrow, so it needn't be nearer the real one than the gap without."], "caution": "Some of these results are doubtful; see the notes after them.", "structure": {"cell": {"a": 5.941, "c": 11.883}, "sites": [["Al", "8d", 0.2047, 0.25, 0.125], ["Si", "4a", 0, 0, 0], ["Te", "4b", 0, 0, 0.5]], "relaxed_in": "r²SCAN+rVV10", "starting_structure": "a calculated one from the Alexandria database"}, "values": {"host_band_gap_eV": 1.58, "stable_charges": [2, 1, 0], "further_charges_may_be_stable": true, "transition_levels": [{"charges": "+2/+1", "above_valence_band_eV": 1.44, "below_conduction_band_eV": 0.14, "kind": "shallow donor"}, {"charges": "+1/0", "above_valence_band_eV": 1.55, "below_conduction_band_eV": 0.03, "kind": "shallow donor"}], "formation_energy_with_fermi_level_at_valence_band_top_eV": {"+2": -0.97, "+1": 0.47, "0": 2.02}, "formation_energy_with_fermi_level_in_mid_gap_eV": 0.61, "growth_for_these_energies": {"favours_the_defect": "most", "chemical_potentials_from_elements_at_0_K_eV": {"Te": -0.88, "Si": 0.0}, "in_equilibrium_with": ["the phases into which the crystal would decompose, in its place", "elemental Al", "elemental Si", "solid Al₇Te₁₀ from the Materials Project"]}}, "ground_state": {"method": "r²SCAN+rVV10", "program": "our DFT code", "energy_above_hull_meV_per_atom": 41, "magnetic_order": "none"}, "notes_on_the_results": {"notes": ["Aligned by the mean electrostatic potential, HSE06's valence-band top lies 0.24 eV below r²SCAN+rVV10's, and its conduction-band bottom 0.11 eV above r²SCAN+rVV10's, whose gap is 1.22 eV with the supercell's settings. These values leave out spin–orbit coupling, which narrows the ground state's gap by 0.12 eV. Unless it is said below, a deep level stays put while those edges move, so its depth changes by that edge's shift.", "The level (+2/+1) is shallow: no deeper state of its electron was found by a search that began in PBEsol, and a hydrogen-like model with a calculated band mass of 0.36 free-electron masses binds it by roughly 0.14 eV. The level (+1/0) is shallow: no deeper state of its electron was found by a search that began in PBEsol, and a hydrogen-like model with a calculated band mass of 0.36 free-electron masses binds it by roughly 0.034 eV.", "At a charge of +2, it has 4 Al at 2.73 Å, where Si had 4 Al at 2.43 Å.", "These energies put the crystal 41 meV per atom above its competing phases of other formulas, so it is taken as level with them, which narrows the chemical potentials' range or fixes them.", "No run was made at a negative charge, since the search stops where PBEsol shows no level of the defect's own for more electrons, so such a state isn't ruled out.", "With the Fermi level less than 0.49 eV above the valence-band top its energy is below zero, so it would form until it had pushed the Fermi level back."], "on_the_method": {"known_error": "This sort of defect wasn't checked systematically, but donors' levels deeper than 0.1 eV were 0.4 eV from measured ones on average, and anion vacancies' 0.6 eV; formation energies were 0.5 eV off for Schottky and Frenkel pairs, nearly all in halides, and a like calculation of neutral oxygen vacancies was 0.8 eV off."}}, "run_times": {"this_property": ["Our DFT code, r²SCAN single point, 2 runs (8 atoms): 4 s (75 k-points) and 9 s (200 k-points) on 4 vCPUs.", "Our DFT code, r²SCAN single point with band energies, 3 runs (8 atoms, 75 k-points): from 5 s (bands at 6 k-points) to 8 s (bands at 22 k-points) on 4 vCPUs, summing to 20 s.", "Our DFT code, HSE06 single point with band energies (8 atoms, 75 k-points, bands at 3 k-points): 58 s on 16 vCPUs (AMD EPYC).", "Our DFT code, r²SCAN single point with band energies (8 atoms, 5×5×5 k-mesh, bands at 4 k-points): 7 s on 4 vCPUs (AMD EPYC).", "Our DFT code, r²SCAN DFPT Γ-point phonons, permittivity and Born charges with their ground state (8 atoms, 147 k-points, 8×8×8 k-mesh for the density and further k-points of its own for the field's response): 28 s on 16 vCPUs (AMD EPYC).", "pydefect, finite-size charge corrections, 5 runs: 2 to 3 s each on 4 vCPUs, summing to 11 s.", "Its runs, timed or not, include those on the perfect crystal, and any on an element, but not those behind its hull of competing phases."]}}